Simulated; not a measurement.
{"formula": "LaFeNi4", "space_group": "P-6m2", "property": "relaxed structure and formation energy", "method": {"name": "r²SCAN", "program": "dft", "known_error": "On magnetic metals in our tests, it missed measured formation enthalpies by 0.08 eV per atom and volumes by 2% on average. Its competing phases and elements may have used any of our builds. Put on one zero, their energies agreed within 0.13 meV per atom in nine of ten, but about one magnetic run in fifty ended in another state."}, "notes": ["A learned potential took the relaxation's first steps, and DFT finished it. No distortion of lower symmetry was looked for, except any that an order of spins or orbitals brings, so the crystal may be unstable against one.", "The hull is built from a list of measured and predicted phases of these elements, in the same method. Most of those were relaxed by a learned potential and then loosely by DFT, which in a few left the potential's cell as it was.", "In our tests the cohesive energies of 22 transition metals missed by 0.4 eV per atom on average, and a compound carries its elements' errors in proportion.", "The states at the Fermi level are averaged over about 0.1 eV.", "A label such as Ni1 counts that element's sites, in the structure's order.", "Our list of phases has no other structure of this formula, so none was compared.", "The relaxed crystal is itself among the listed phases, one from the Materials Project.", "r²SCAN puts the magnetic metals Cr, Fe and Co too low in energy beside many of their compounds, so one that has been made can seem unstable, most of all where that element is among its competing phases. In our tests, the formation energies of CoSb, Co₂P, Zr₂Co, HfCo₂, FeGe, FeSi and Cr₃Si lay about 0.1 to 0.2 eV per atom above measured ones, but those of Pt's alloys with Cr or Fe (CrPt₃, FePt, FePt₃ and Fe₃Pt) lay about as far below.", "r²SCAN can give a metal moments that are too large, or that the real one lacks, and can choose the wrong order."], "structure": {"cell": {"a": 5.046, "c": 3.911}, "sites": [["La", "1a", 0, 0, 0], ["Fe", "1c", "1/3", "2/3", 0], ["Ni", "1e", "2/3", "1/3", 0], ["Ni", "3k", 0.5015, 0.4985, 0.5]], "relaxed_in": "r²SCAN", "before_relaxation": {"source": "a calculated one from the Materials Project", "space_group": "P-6m2", "cell": {"a": 5.039, "c": 3.963}, "sites": [["La", "1a", 0, 0, 0], ["Fe", "1c", "1/3", "2/3", 0], ["Ni", "1e", "2/3", "1/3", 0], ["Ni", "3k", 0.5003, 0.4997, 0.5]]}}, "values": {"formation_energy_eV_per_atom": -0.167, "energy_above_hull_meV_per_atom": 46, "cohesive_energy_eV_per_atom": 4.7, "band_gap_eV": 0.0, "states_at_fermi_level_per_eV_per_atom": 0.66, "unenhanced_sommerfeld_coefficient_mJ_per_K2_per_mol_of_atoms": 1.57, "density_g_per_cm3": 8.27, "volume_Å3_per_atom": 14.38, "magnetic_order": "ferromagnetic", "kind_of_order_is_decided_in_this_method": true, "net_moment_μB_per_formula_unit": 4.26, "dimensions_of_bonding": 3, "is_polar": false, "nearest_neighbours_Å": {"Ni–Ni": 2.43, "Fe–Ni": 2.45, "La–Fe": 2.91}, "neighbours": {"La": "3 Fe at 2.91 Å, 15 Ni (3 at 2.91 and 12 at 3.19 Å) and 2 La at 3.91 Å", "Fe": "9 Ni (6 at 2.45 and 3 at 2.91 Å) and 3 La at 2.91 Å", "Ni1": "6 Ni at 2.43 Å, 3 La at 2.91 Å and 3 Fe at 2.91 Å", "Ni2": "6 Ni (2 at 2.43, 2 at 2.50 and 2 at 2.55 Å), 2 Fe at 2.45 Å and 4 La at 3.19 Å [icosahedron]"}, "shortest_distances_of_other_pairs_Å": {"Fe–Fe": 3.91}, "lowest_mixture_of_other_formulas": [{"formula": "La2Ni7", "space_group": "P6_3/mmc", "share_of_atoms": 0.75, "formation_energy_eV_per_atom": -0.257, "structure_is_from": "the Materials Project"}, {"formula": "FeNi", "space_group": "P4/mmm", "share_of_atoms": 0.143, "formation_energy_eV_per_atom": -0.105, "structure_is_from": "the Materials Project"}, {"formula": "Fe8Ni", "space_group": "I4/mmm", "share_of_atoms": 0.107, "formation_energy_eV_per_atom": -0.044, "structure_is_from": "Alexandria"}], "energy_above_that_mixture_meV_per_atom": 46}, "measured": ["Measured on LaNi4Fe (CaCu5 type, P6/mmm): formation enthalpy -129.7 kJ/mol (298 K, calorimetry)."], "notes_on_the_results": {"notes": ["The formation energy is relative to double hcp La, ferromagnetic bcc Fe and ferromagnetic fcc Ni."]}, "run_times": {"relaxation_and_ground_state": ["The learned potential PET-OMat, first guess at the structure, which DFT may not use (6 atoms): 9 s on 4 vCPUs (AMD EPYC).", "r²SCAN single point, 2 runs (6 atoms, spin-polarised): 6 s (150 k-points) and 60 s (1,300 k-points) on 4 vCPUs (Intel Xeon).", "r²SCAN relaxation (6 atoms, 640 k-points, spin-polarised, 7 steps): 41 s on 4 vCPUs (AMD EPYC).", "r²SCAN single point, 5 runs (light settings): from 10 s (6 atoms, 640 k-points) to 30 s (12 atoms, 320 k-points, spin-polarised) on 4 vCPUs (AMD EPYC), summing to 91 s.", "r²SCAN single point, 4 runs (spin-polarised): from 14 s (12 atoms, 320 k-points, light settings) to 32 s (24 atoms, 160 k-points, light settings) on 16 vCPUs (AMD EPYC), summing to 87 s.", "r²SCAN relaxation (12 atoms, 210 k-points, spin-polarised, 5 steps): 13 s on 16 vCPUs (AMD EPYC).", "r²SCAN single point with band energies (6 atoms, 1,300 k-points, bands at 213 k-points, spin-polarised): 70 s on 4 vCPUs (Intel Xeon 6975P-C).", "Together these used 45 vCPU-minutes."]}}